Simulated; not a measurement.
{"material": "amorphous Hf₀.₆Ti₀.₄O₁.₄₅N₀.₃₆ on GaN", "family": "amorphous insulators on GaN and silicon carbide", "design": {"channel": "GaN", "host": "Hf", "guest": "Ti", "share": 0.4, "nitrogen": 0.2}, "what": "one periodic stack of amorphous Hf₀.₆Ti₀.₄O₁.₄₅N₀.₃₆ and GaN(0001), with two interfaces", "formula": "Ga120Hf24Ti16H18N136O65", "method": "Quenched from the melt with the learned potential PET-MAD, and partly relaxed in r²SCAN with the channel's inner planes held. The barriers use this stack's line-up, HSE06 edges for the channel, and dielectric-dependent PBE0 edges for the vibrating glass. The channel is two mirrored halves, whose backs are capped with hydrogen and face each other across a gap.", "check_against_measurements": {"summary": "Barriers for holes were compared with 18 photoemission values from three groups, mostly of simple oxides on GaN. A change of insulator within one group's values was 0.63 eV off, against 1.03 eV for predicting no change, but among the metal oxides alone it was hardly better than predicting no change. Barriers for electrons failed the same check (1.6 eV off, no better than no change), and oxynitrides, the interface's own dipole and the other properties are unchecked.", "properties": {"barrier for holes": {"bar": "missed, with an error in a change of 0.63 eV, where 0.5 was allowed and predicting no change gives 1.03", "least_change_taken_as_resolved": "0.65 eV"}}, "failed": {"barrier for electrons": "an error in a change of 1.63 eV, against a bar of 0.50 and 1.60 for predicting no change"}}, "known_limit": "Against 12 measured cases on GaN and SiC, ten of this method's conduction edges were within about 0.8 eV, as often high as low. MgO's was about 3 eV too low, and that of an oxide of Al and Ti 1.5 eV too high. So a change in the barrier for electrons between insulators was no better than predicting none.", "caveats": ["By our own rule, a cell is partly crystallised if its cations' strongest Bragg peak is over half a perfect crystal's. Glassy ones have 0.15 to 0.4 of it, and some lie between.", "The hybrid's gaps of these glasses can miss those of real films by about 2 eV either way. Silica's is 9.9 eV against a measured 8.9 (Afanas'ev and Stesmans, 2000), and MgO's barriers on GaN are 2.3 eV for holes and 0.1 for electrons, against a measured 1.2 and 2.8 (Supardan and colleagues, 2019)."], "against_photoemission": "This very pair wasn't compared. In the check's HfO₂ on GaN, the barrier for holes is 0.31 eV above the median of 2 series of measurements (whose values span 1.3 eV). Nitrogen moves the valence edge, and this design may miss by another amount.", "quench_ps": 13.8, "partly_crystallised": false, "strongest_bragg_peak_of_the_cations": 0.214, "barriers_ev": {"electrons": 0.835, "holes": 0.04}, "r2scan_gap_at_one_k_point_ev": 2.295, "largest_force_left_ev_angstrom": 0.051, "structure_from_learned_potential": {"lattice_angstrom": [[9.567, 5.524, 0.0], [-9.567, 5.524, 0.0], [0.0, 0.0, 46.517]], "sites_fractional": [["Ga", 0.0051, 0.5049, 0.6026], ["Ga", 0.1698, 0.8361, 0.6018], ["Ga", 0.0011, 0.0066, 0.6033], ["Ga", 0.1629, 0.3384, 0.6021], ["Ga", 0.337, 0.669, 0.6013], ["Ga", 0.33, 0.1687, 0.6038], ["Ga", 0.5031, 0.505, 0.6016], ["Ga", 0.669, 0.8356, 0.6031], ["Ga", 0.4965, 0.0001, 0.6007], ["Ga", 0.6682, 0.3301, 0.6034], ["Ga", 0.8372, 0.6677, 0.606], ["Ga", 0.8285, 0.1664, 0.6041], ["N", 0.1716, 0.6712, 0.5882], ["N", 0.3312, 0.0049, 0.5886], ["N", 0.1673, 0.1724, 0.5893], ["N", 0.3344, 0.5002, 0.5886], ["N", 0.502, 0.8355, 0.5888], ["N", 0.5017, 0.3349, 0.5907], ["N", 0.6725, 0.6685, 0.5897], ["N", 0.834, 0.0034, 0.5892], ["N", 0.6649, 0.1665, 0.5887], ["N", 0.8334, 0.4994, 0.5907], ["N", 0.0005, 0.8371, 0.5907], ["N", 0.9943, 0.3334, 0.5893], ["Ga", 0.1674, 0.6673, 0.5467], ["Ga", 0.3327, 0.0007, 0.5468], ["Ga", 0.1667, 0.1671, 0.5473], ["Ga", 0.3334, 0.4996, 0.5467], ["Ga", 0.5006, 0.8335, 0.5469], ["Ga", 0.5002, 0.3331, 0.5477], ["Ga", 0.6684, 0.6673, 0.5475], ["Ga", 0.8335, 0.0008, 0.5475], ["Ga", 0.6672, 0.1671, 0.547], ["Ga", 0.8331, 0.5001, 0.5479], ["Ga", 0.9994, 0.8337, 0.5479], ["Ga", 0.9985, 0.3328, 0.5473], ["N", 0.0, 0.5, 0.5336], ["N", 0.1667, 0.8333, 0.5336], ["N", 0.0, 0.0, 0.5336], ["N", 0.1667, 0.3333, 0.5336], ["N", 0.3333, 0.6667, 0.5336], ["N", 0.3333, 0.1667, 0.5336], ["N", 0.5, 0.5, 0.5336], ["N", 0.6667, 0.8333, 0.5336], ["N", 0.5, 0.0, 0.5336], ["N", 0.6667, 0.3333, 0.5336], ["N", 0.8333, 0.6667, 0.5336], ["N", 0.8333, 0.1667, 0.5336], ["Ga", 0.0, 0.5, 0.4915], ["Ga", 0.1667, 0.8333, 0.4915], ["Ga", 0.0, 0.0, 0.4915], ["Ga", 0.1667, 0.3333, 0.4915], ["Ga", 0.3333, 0.6667, 0.4915], ["Ga", 0.3333, 0.1667, 0.4915], ["Ga", 0.5, 0.5, 0.4915], ["Ga", 0.6667, 0.8333, 0.4915], ["Ga", 0.5, 0.0, 0.4915], ["Ga", 0.6667, 0.3333, 0.4915], ["Ga", 0.8333, 0.6667, 0.4915], ["Ga", 0.8333, 0.1667, 0.4915], ["N", 0.1667, 0.6667, 0.4777], ["N", 0.3333, 1.0, 0.4777], ["N", 0.1667, 0.1667, 0.4777], ["N", 0.3333, 0.5, 0.4777], ["N", 0.5, 0.8333, 0.4777], ["N", 0.5, 0.3333, 0.4777], ["N", 0.6667, 0.6667, 0.4777], ["N", 0.8333, 1.0, 0.4777], ["N", 0.6667, 0.1667, 0.4777], ["N", 0.8333, 0.5, 0.4777], ["N", 0.0, 0.8333, 0.4777], ["N", 1.0, 0.3333, 0.4777], ["Ga", 0.1667, 0.6667, 0.4357], ["Ga", 0.3333, 1.0, 0.4357], ["Ga", 0.1667, 0.1667, 0.4357], ["Ga", 0.3333, 0.5, 0.4357], ["Ga", 0.5, 0.8333, 0.4357], ["Ga", 0.5, 0.3333, 0.4357], ["Ga", 0.6667, 0.6667, 0.4357], ["Ga", 0.8333, 1.0, 0.4357], ["Ga", 0.6667, 0.1667, 0.4357], ["Ga", 0.8333, 0.5, 0.4357], ["Ga", 0.0, 0.8333, 0.4357], ["Ga", 1.0, 0.3333, 0.4357], ["N", 0.0, 0.5, 0.4219], ["N", 0.1667, 0.8333, 0.4219], ["N", 0.0, 0.0, 0.4219], ["N", 0.1667, 0.3333, 0.4219], ["N", 0.3333, 0.6667, 0.4219], ["N", 0.3333, 0.1667, 0.4219], ["N", 0.5, 0.5, 0.4219], ["N", 0.6667, 0.8333, 0.4219], ["N", 0.5, 0.0, 0.4219], ["N", 0.6667, 0.3333, 0.4219], ["N", 0.8333, 0.6667, 0.4219], ["N", 0.8333, 0.1667, 0.4219], ["Ga", 0.0, 0.5, 0.3798], ["Ga", 0.1667, 0.8333, 0.3798], ["Ga", 0.0, 0.0, 0.3798], ["Ga", 0.1667, 0.3333, 0.3798], ["Ga", 0.3333, 0.6667, 0.3798], ["Ga", 0.3333, 0.1667, 0.3798], ["Ga", 0.5, 0.5, 0.3798], ["Ga", 0.6667, 0.8333, 0.3798], ["Ga", 0.5, 0.0, 0.3798], ["Ga", 0.6667, 0.3333, 0.3798], ["Ga", 0.8333, 0.6667, 0.3798], ["Ga", 0.8333, 0.1667, 0.3798], ["N", 0.1667, 0.6667, 0.3661], ["N", 0.3333, 1.0, 0.3661], ["N", 0.1667, 0.1667, 0.3661], ["N", 0.3333, 0.5, 0.3661], ["N", 0.5, 0.8333, 0.3661], ["N", 0.5, 0.3333, 0.3661], ["N", 0.6667, 0.6667, 0.3661], ["N", 0.8333, 1.0, 0.3661], ["N", 0.6667, 0.1667, 0.3661], ["N", 0.8333, 0.5, 0.3661], ["N", 0.0, 0.8333, 0.3661], ["N", 1.0, 0.3333, 0.3661], ["H", 0.3333, 1.0, 0.3441], ["H", 0.1667, 0.1667, 0.3441], ["H", 0.3333, 0.5, 0.3441], ["H", 0.5, 0.8333, 0.3441], ["H", 0.6667, 0.6667, 0.3441], ["H", 0.6667, 0.1667, 0.3441], ["H", 0.8333, 0.5, 0.3441], ["H", 0.0, 0.8333, 0.3441], ["H", 1.0, 0.3333, 0.3441], ["Ga", 0.0011, 0.4974, 0.9994], ["Ga", 0.164, 0.8299, 0.0015], ["Ga", 0.9941, 0.996, 0.0011], ["Ga", 0.1658, 0.3293, 0.0016], ["Ga", 0.3341, 0.6659, 0.0006], ["Ga", 0.3329, 0.164, 0.0006], ["Ga", 0.5008, 0.4998, 0.9981], ["Ga", 0.6684, 0.8316, 0.0016], ["Ga", 0.4977, 0.0, 0.9993], ["Ga", 0.6649, 0.3307, 0.9987], ["Ga", 0.8324, 0.6681, 0.9979], ["Ga", 0.831, 0.1655, 0.0008], ["N", 0.1663, 0.6634, 0.0146], ["N", 0.3309, 0.9977, 0.014], ["N", 0.1652, 0.1626, 0.0137], ["N", 0.3343, 0.497, 0.0137], ["N", 0.5009, 0.8342, 0.0137], ["N", 0.4997, 0.332, 0.0129], ["N", 0.6664, 0.6641, 0.0138], ["N", 0.831, 1.0, 0.0147], ["N", 0.6631, 0.1662, 0.0139], ["N", 0.8322, 0.4983, 0.0121], ["N", 0.9964, 0.8314, 0.0143], ["N", 0.0005, 0.332, 0.0143], ["Ga", 0.1666, 0.6659, 0.056], ["Ga", 0.3333, 0.9996, 0.0559], ["Ga", 0.1666, 0.166, 0.0559], ["Ga", 0.3343, 0.4999, 0.0557], ["Ga", 0.5002, 0.8338, 0.0557], ["Ga", 0.5006, 0.3337, 0.0553], ["Ga", 0.6668, 0.6658, 0.0556], ["Ga", 0.8331, 0.0003, 0.0563], ["Ga", 0.6659, 0.1669, 0.0556], ["Ga", 0.8332, 0.4999, 0.0549], ["Ga", 0.9991, 0.8326, 0.0559], ["Ga", 0.0001, 0.3336, 0.056], ["N", 0.0, 0.5, 0.0696], ["N", 0.1667, 0.8333, 0.0696], ["N", 0.0, 0.0, 0.0696], ["N", 0.1667, 0.3333, 0.0696], ["N", 0.3333, 0.6667, 0.0696], ["N", 0.3333, 0.1667, 0.0696], ["N", 0.5, 0.5, 0.0696], ["N", 0.6667, 0.8333, 0.0696], ["N", 0.5, 0.0, 0.0696], ["N", 0.6667, 0.3333, 0.0696], ["N", 0.8333, 0.6667, 0.0696], ["N", 0.8333, 0.1667, 0.0696], ["Ga", 0.0, 0.5, 0.1117], ["Ga", 0.1667, 0.8333, 0.1117], ["Ga", 0.0, 0.0, 0.1117], ["Ga", 0.1667, 0.3333, 0.1117], ["Ga", 0.3333, 0.6667, 0.1117], ["Ga", 0.3333, 0.1667, 0.1117], ["Ga", 0.5, 0.5, 0.1117], ["Ga", 0.6667, 0.8333, 0.1117], ["Ga", 0.5, 0.0, 0.1117], ["Ga", 0.6667, 0.3333, 0.1117], ["Ga", 0.8333, 0.6667, 0.1117], ["Ga", 0.8333, 0.1667, 0.1117], ["N", 0.1667, 0.6667, 0.1254], ["N", 0.3333, 1.0, 0.1254], ["N", 0.1667, 0.1667, 0.1254], ["N", 0.3333, 0.5, 0.1254], ["N", 0.5, 0.8333, 0.1254], ["N", 0.5, 0.3333, 0.1254], ["N", 0.6667, 0.6667, 0.1254], ["N", 0.8333, 1.0, 0.1254], ["N", 0.6667, 0.1667, 0.1254], ["N", 0.8333, 0.5, 0.1254], ["N", 0.0, 0.8333, 0.1254], ["N", 1.0, 0.3333, 0.1254], ["Ga", 0.1667, 0.6667, 0.1675], ["Ga", 0.3333, 1.0, 0.1675], ["Ga", 0.1667, 0.1667, 0.1675], ["Ga", 0.3333, 0.5, 0.1675], ["Ga", 0.5, 0.8333, 0.1675], ["Ga", 0.5, 0.3333, 0.1675], ["Ga", 0.6667, 0.6667, 0.1675], ["Ga", 0.8333, 1.0, 0.1675], ["Ga", 0.6667, 0.1667, 0.1675], ["Ga", 0.8333, 0.5, 0.1675], ["Ga", 0.0, 0.8333, 0.1675], ["Ga", 1.0, 0.3333, 0.1675], ["N", 0.0, 0.5, 0.1813], ["N", 0.1667, 0.8333, 0.1813], ["N", 0.0, 0.0, 0.1813], ["N", 0.1667, 0.3333, 0.1813], ["N", 0.3333, 0.6667, 0.1813], ["N", 0.3333, 0.1667, 0.1813], ["N", 0.5, 0.5, 0.1813], ["N", 0.6667, 0.8333, 0.1813], ["N", 0.5, 0.0, 0.1813], ["N", 0.6667, 0.3333, 0.1813], ["N", 0.8333, 0.6667, 0.1813], ["N", 0.8333, 0.1667, 0.1813], ["Ga", 0.0, 0.5, 0.2233], ["Ga", 0.1667, 0.8333, 0.2233], ["Ga", 0.0, 0.0, 0.2233], ["Ga", 0.1667, 0.3333, 0.2233], ["Ga", 0.3333, 0.6667, 0.2233], ["Ga", 0.3333, 0.1667, 0.2233], ["Ga", 0.5, 0.5, 0.2233], ["Ga", 0.6667, 0.8333, 0.2233], ["Ga", 0.5, 0.0, 0.2233], ["Ga", 0.6667, 0.3333, 0.2233], ["Ga", 0.8333, 0.6667, 0.2233], ["Ga", 0.8333, 0.1667, 0.2233], ["N", 0.1667, 0.6667, 0.2371], ["N", 0.3333, 1.0, 0.2371], ["N", 0.1667, 0.1667, 0.2371], ["N", 0.3333, 0.5, 0.2371], ["N", 0.5, 0.8333, 0.2371], ["N", 0.5, 0.3333, 0.2371], ["N", 0.6667, 0.6667, 0.2371], ["N", 0.8333, 1.0, 0.2371], ["N", 0.6667, 0.1667, 0.2371], ["N", 0.8333, 0.5, 0.2371], ["N", 0.0, 0.8333, 0.2371], ["N", 1.0, 0.3333, 0.2371], ["H", 0.3333, 1.0, 0.259], ["H", 0.1667, 0.1667, 0.259], ["H", 0.3333, 0.5, 0.259], ["H", 0.5, 0.8333, 0.259], ["H", 0.6667, 0.6667, 0.259], ["H", 0.6667, 0.1667, 0.259], ["H", 0.8333, 0.5, 0.259], ["H", 0.0, 0.8333, 0.259], ["H", 1.0, 0.3333, 0.259], ["O", 0.7853, 0.1412, 0.6435], ["O", 0.4695, 0.1686, 0.8509], ["O", 0.197, 0.0896, 0.8544], ["Hf", 0.1972, 0.5383, 0.6685], ["N", 0.6919, 0.9058, 0.9056], ["N", 0.0308, 0.5973, 0.8542], ["Ti", 0.5043, 0.3393, 0.6568], ["Hf", 0.4878, 0.1468, 0.9335], ["N", 0.8184, 0.8515, 0.6963], ["Hf", 0.8189, 0.9949, 0.6662], ["Ti", 0.0319, 0.6913, 0.6639], ["N", 0.8377, 0.6757, 0.9565], ["Hf", 0.8353, 0.3076, 0.9326], ["Hf", 0.538, 0.7816, 0.8777], ["N", 0.3419, 0.6591, 0.9597], ["O", 0.7752, 0.2348, 0.8454], ["O", 0.6516, 0.1636, 0.9087], ["Hf", 0.8227, 0.8521, 0.9307], ["Ti", 0.7143, 0.7836, 0.7291], ["Ti", 0.19, 0.0791, 0.8145], ["N", 0.4551, 0.0398, 0.6945], ["O", 0.57, 0.9549, 0.856], ["O", 0.3982, 0.7309, 0.6916], ["Hf", 0.5823, 0.5311, 0.8553], ["O", 0.7549, 0.5164, 0.854], ["Hf", 0.433, 0.9854, 0.8327], ["O", 0.748, 0.6708, 0.9044], ["N", 0.612, 0.8736, 0.7382], ["O", 0.4973, 0.3392, 0.694], ["O", 0.135, 0.8032, 0.9629], ["O", 0.5166, 0.5067, 0.6433], ["Ti", 0.9043, 0.6182, 0.8801], ["O", 0.0929, 0.6083, 0.691], ["Hf", 0.033, 0.2485, 0.8205], ["O", 0.875, 0.6559, 0.6449], ["O", 0.536, 0.4919, 0.8127], ["O", 0.382, 0.3652, 0.8561], ["O", 0.7633, 0.6628, 0.7527], ["O", 0.28, 0.4194, 0.6875], ["O", 0.1813, 0.8364, 0.6422], ["O", 0.8932, 0.2463, 0.7933], ["O", 0.3101, 0.0729, 0.9062], ["O", 0.371, 0.8658, 0.75], ["O", 0.6527, 0.322, 0.9559], ["O", 0.5279, 0.3397, 0.9029], ["Ti", 0.1871, 0.501, 0.9468], ["Ti", 0.4839, 0.8917, 0.7135], ["Hf", 0.1174, 0.9281, 0.8827], ["N", 0.8246, 0.6849, 0.8059], ["O", 0.0992, 0.3559, 0.855], ["O", 0.3263, 0.1611, 0.9597], ["Ti", 0.1961, 0.6261, 0.8216], ["O", 0.076, 0.6691, 0.7977], ["Hf", 0.1634, 0.219, 0.6677], ["O", 0.0909, 0.8438, 0.7549], ["N", 0.0144, 0.4968, 0.9574], ["O", 0.4604, 0.6482, 0.7793], ["O", 0.2356, 0.2738, 0.9045], ["O", 0.8409, 0.4911, 0.9132], ["O", 0.1871, 0.5229, 0.9078], ["O", 0.8244, 0.1844, 0.9626], ["Hf", 0.541, 0.8497, 0.7802], ["Hf", 0.6619, 0.5051, 0.9321], ["O", 0.2979, 0.0058, 0.7988], ["O", 0.996, 0.1261, 0.6941], ["Ti", 0.8958, 0.5742, 0.8194], ["O", 0.6472, 0.7328, 0.8484], ["N", 0.3447, 0.7953, 0.8063], ["O", 0.0169, 0.987, 0.9107], ["O", 0.5609, 0.6217, 0.7076], ["Hf", 0.2824, 0.0023, 0.6723], ["O", 0.4695, 0.0003, 0.64], ["Ti", 0.9295, 0.8066, 0.7722], ["O", 0.6551, 0.997, 0.6875], ["Ti", 0.9985, 0.6636, 0.9435], ["N", 0.2007, 0.2385, 0.8035], ["N", 0.4875, 0.9974, 0.9584], ["O", 0.5074, 0.4233, 0.7592], ["Ti", 0.7411, 0.2393, 0.8079], ["N", 0.7591, 0.4218, 0.7969], ["O", 0.6751, 0.8345, 0.9612], ["Hf", 0.4208, 0.4301, 0.7209], ["O", 0.0072, 0.0492, 0.6425], ["O", 0.5837, 0.0637, 0.7999], ["O", 0.474, 0.5771, 0.8878], ["O", 0.9838, 0.0062, 0.9614], ["O", 0.0869, 0.852, 0.6898], ["Ti", 0.2414, 0.8395, 0.7773], ["O", 0.3999, 0.7996, 0.9048], ["Hf", 0.3463, 0.4434, 0.7853], ["Ti", 0.5991, 0.1039, 0.6659], ["O", 0.2191, 0.114, 0.6982], ["O", 0.8946, 0.0663, 0.8459], ["O", 0.9038, 0.9272, 0.749], ["O", 0.7178, 0.8856, 0.7987], ["O", 0.142, 0.3555, 0.6417], ["O", 0.3565, 0.6465, 0.6408], ["Hf", 0.2058, 0.6986, 0.8842], ["O", 0.2641, 0.8771, 0.8611], ["O", 0.5274, 0.5006, 0.9592], ["O", 0.3112, 0.6378, 0.8557], ["O", 0.1676, 0.324, 0.96], ["N", 0.6744, 0.8259, 0.643], ["Hf", 0.0174, 0.9652, 0.7124], ["O", 0.9419, 0.8038, 0.861], ["O", 0.2674, 0.3951, 0.7468], ["N", 0.3241, 0.1831, 0.6457], ["O", 0.9169, 0.2408, 0.9037], ["O", 0.0554, 0.5477, 0.6406], ["N", 0.0682, 0.7432, 0.9058], ["Hf", 0.526, 0.6778, 0.6662], ["Ti", 0.669, 0.5208, 0.7837], ["Hf", 0.2626, 0.4303, 0.8795], ["O", 0.1863, 0.4767, 0.8038], ["Hf", 0.16, 0.1503, 0.9388], ["O", 0.0107, 0.9488, 0.8039], ["Ti", 0.385, 0.2211, 0.8771], ["Hf", 0.8305, 0.8709, 0.8294], ["O", 0.6362, 0.293, 0.6449], ["Hf", 0.7659, 0.109, 0.8785], ["Hf", 0.5086, 0.8414, 0.9421]]}, "structure_after_r2scan": {"lattice_angstrom": [[9.567, 5.524, 0.0], [-9.567, 5.524, 0.0], [0.0, 0.0, 46.517]], "sites_fractional": [["Ga", 0.0053, 0.5032, 0.6029], ["Ga", 0.1696, 0.8339, 0.6019], ["Ga", 0.0012, 0.0049, 0.6034], ["Ga", 0.1626, 0.3361, 0.6026], ["Ga", 0.3366, 0.6666, 0.6018], ["Ga", 0.3307, 0.1673, 0.6042], ["Ga", 0.5031, 0.5027, 0.6018], ["Ga", 0.6695, 0.8331, 0.6037], ["Ga", 0.4964, 0.9981, 0.6011], ["Ga", 0.6683, 0.3283, 0.6038], ["Ga", 0.8374, 0.666, 0.6061], ["Ga", 0.8286, 0.1637, 0.6046], ["N", 0.1719, 0.6694, 0.5882], ["N", 0.3314, 0.0032, 0.5887], ["N", 0.1678, 0.171, 0.5894], ["N", 0.3342, 0.4981, 0.5888], ["N", 0.5021, 0.8335, 0.5891], ["N", 0.5022, 0.3332, 0.5905], ["N", 0.6722, 0.666, 0.5897], ["N", 0.8339, 0.0014, 0.5893], ["N", 0.6651, 0.1646, 0.589], ["N", 0.8337, 0.4976, 0.5907], ["N", 0.0006, 0.8353, 0.5906], ["N", 0.9943, 0.3314, 0.5895], ["Ga", 0.1675, 0.6671, 0.5468], ["Ga", 0.3328, 0.0007, 0.547], ["Ga", 0.1669, 0.1672, 0.5476], ["Ga", 0.3332, 0.4994, 0.547], ["Ga", 0.5007, 0.8333, 0.5472], ["Ga", 0.5003, 0.3329, 0.5478], ["Ga", 0.6684, 0.6671, 0.5477], ["Ga", 0.8334, 0.0005, 0.5477], ["Ga", 0.6673, 0.1669, 0.5473], ["Ga", 0.8332, 0.4999, 0.5481], ["Ga", 0.9993, 0.8335, 0.5481], ["Ga", 0.9985, 0.3326, 0.5476], ["N", 0.0, 0.5, 0.5336], ["N", 0.1667, 0.8333, 0.5336], ["N", 0.0, 0.0, 0.5336], ["N", 0.1667, 0.3333, 0.5336], ["N", 0.3333, 0.6667, 0.5336], ["N", 0.3333, 0.1667, 0.5336], ["N", 0.5, 0.5, 0.5336], ["N", 0.6667, 0.8333, 0.5336], ["N", 0.5, 0.0, 0.5336], ["N", 0.6667, 0.3333, 0.5336], ["N", 0.8333, 0.6667, 0.5336], ["N", 0.8333, 0.1667, 0.5336], ["Ga", 0.0, 0.5, 0.4915], ["Ga", 0.1667, 0.8333, 0.4915], ["Ga", 0.0, 0.0, 0.4915], ["Ga", 0.1667, 0.3333, 0.4915], ["Ga", 0.3333, 0.6667, 0.4915], ["Ga", 0.3333, 0.1667, 0.4915], ["Ga", 0.5, 0.5, 0.4915], ["Ga", 0.6667, 0.8333, 0.4915], ["Ga", 0.5, 0.0, 0.4915], ["Ga", 0.6667, 0.3333, 0.4915], ["Ga", 0.8333, 0.6667, 0.4915], ["Ga", 0.8333, 0.1667, 0.4915], ["N", 0.1667, 0.6667, 0.4777], ["N", 0.3333, 1.0, 0.4777], ["N", 0.1667, 0.1667, 0.4777], ["N", 0.3333, 0.5, 0.4777], ["N", 0.5, 0.8333, 0.4777], ["N", 0.5, 0.3333, 0.4777], ["N", 0.6667, 0.6667, 0.4777], ["N", 0.8333, 1.0, 0.4777], ["N", 0.6667, 0.1667, 0.4777], ["N", 0.8333, 0.5, 0.4777], ["N", 0.0, 0.8333, 0.4777], ["N", 1.0, 0.3333, 0.4777], ["Ga", 0.1667, 0.6667, 0.4357], ["Ga", 0.3333, 1.0, 0.4357], ["Ga", 0.1667, 0.1667, 0.4357], ["Ga", 0.3333, 0.5, 0.4357], ["Ga", 0.5, 0.8333, 0.4357], ["Ga", 0.5, 0.3333, 0.4357], ["Ga", 0.6667, 0.6667, 0.4357], ["Ga", 0.8333, 1.0, 0.4357], ["Ga", 0.6667, 0.1667, 0.4357], ["Ga", 0.8333, 0.5, 0.4357], ["Ga", 0.0, 0.8333, 0.4357], ["Ga", 1.0, 0.3333, 0.4357], ["N", 0.0, 0.5, 0.4219], ["N", 0.1667, 0.8333, 0.4219], ["N", 0.0, 0.0, 0.4219], ["N", 0.1667, 0.3333, 0.4219], ["N", 0.3333, 0.6667, 0.4219], ["N", 0.3333, 0.1667, 0.4219], ["N", 0.5, 0.5, 0.4219], ["N", 0.6667, 0.8333, 0.4219], ["N", 0.5, 0.0, 0.4219], ["N", 0.6667, 0.3333, 0.4219], ["N", 0.8333, 0.6667, 0.4219], ["N", 0.8333, 0.1667, 0.4219], ["Ga", 0.0, 0.5, 0.3798], ["Ga", 0.1667, 0.8333, 0.3798], ["Ga", 0.0, 0.0, 0.3798], ["Ga", 0.1667, 0.3333, 0.3798], ["Ga", 0.3333, 0.6667, 0.3798], ["Ga", 0.3333, 0.1667, 0.3798], ["Ga", 0.5, 0.5, 0.3798], ["Ga", 0.6667, 0.8333, 0.3798], ["Ga", 0.5, 0.0, 0.3798], ["Ga", 0.6667, 0.3333, 0.3798], ["Ga", 0.8333, 0.6667, 0.3798], ["Ga", 0.8333, 0.1667, 0.3798], ["N", 0.1667, 0.6667, 0.3661], ["N", 0.3333, 1.0, 0.3661], ["N", 0.1667, 0.1667, 0.3661], ["N", 0.3333, 0.5, 0.3661], ["N", 0.5, 0.8333, 0.3661], ["N", 0.5, 0.3333, 0.3661], ["N", 0.6667, 0.6667, 0.3661], ["N", 0.8333, 1.0, 0.3661], ["N", 0.6667, 0.1667, 0.3661], ["N", 0.8333, 0.5, 0.3661], ["N", 0.0, 0.8333, 0.3661], ["N", 1.0, 0.3333, 0.3661], ["H", 0.3333, 1.0, 0.3441], ["H", 0.1667, 0.1667, 0.3441], ["H", 0.3333, 0.5, 0.3441], ["H", 0.5, 0.8333, 0.3441], ["H", 0.6667, 0.6667, 0.3441], ["H", 0.6667, 0.1667, 0.3441], ["H", 0.8333, 0.5, 0.3441], ["H", 0.0, 0.8333, 0.3441], ["H", 1.0, 0.3333, 0.3441], ["Ga", 0.0019, 0.4992, 0.9992], ["Ga", 0.1644, 0.8315, 0.0015], ["Ga", 0.9958, 0.9988, 0.0008], ["Ga", 0.1662, 0.3309, 0.0014], ["Ga", 0.3338, 0.6667, 0.0004], ["Ga", 0.3329, 0.1658, 0.0008], ["Ga", 0.5017, 0.5012, 0.998], ["Ga", 0.6694, 0.8334, 0.0013], ["Ga", 0.4977, 0.0011, 0.9995], ["Ga", 0.6647, 0.3323, 0.9987], ["Ga", 0.8334, 0.6703, 0.9976], ["Ga", 0.8316, 0.1678, 0.0003], ["N", 0.1667, 0.6651, 0.0146], ["N", 0.3313, 0.9993, 0.0141], ["N", 0.1659, 0.1649, 0.0139], ["N", 0.335, 0.4983, 0.0135], ["N", 0.5015, 0.835, 0.0136], ["N", 0.5002, 0.3335, 0.013], ["N", 0.6671, 0.6659, 0.0136], ["N", 0.832, 0.0021, 0.0144], ["N", 0.6635, 0.1679, 0.0138], ["N", 0.8326, 0.4997, 0.0119], ["N", 0.9973, 0.8336, 0.0142], ["N", 0.001, 0.3335, 0.0141], ["Ga", 0.1665, 0.666, 0.056], ["Ga", 0.3332, 0.9998, 0.0559], ["Ga", 0.1665, 0.1663, 0.056], ["Ga", 0.3343, 0.5, 0.0555], ["Ga", 0.5002, 0.8338, 0.0557], ["Ga", 0.5006, 0.334, 0.0553], ["Ga", 0.667, 0.6661, 0.0554], ["Ga", 0.8332, 0.0005, 0.0561], ["Ga", 0.666, 0.1671, 0.0556], ["Ga", 0.8332, 0.5002, 0.0548], ["Ga", 0.999, 0.8329, 0.0557], ["Ga", 0.0001, 0.3338, 0.0558], ["N", 0.0, 0.5, 0.0696], ["N", 0.1667, 0.8333, 0.0696], ["N", 0.0, 0.0, 0.0696], ["N", 0.1667, 0.3333, 0.0696], ["N", 0.3333, 0.6667, 0.0696], ["N", 0.3333, 0.1667, 0.0696], ["N", 0.5, 0.5, 0.0696], ["N", 0.6667, 0.8333, 0.0696], ["N", 0.5, 0.0, 0.0696], ["N", 0.6667, 0.3333, 0.0696], ["N", 0.8333, 0.6667, 0.0696], ["N", 0.8333, 0.1667, 0.0696], ["Ga", 0.0, 0.5, 0.1117], ["Ga", 0.1667, 0.8333, 0.1117], ["Ga", 0.0, 0.0, 0.1117], ["Ga", 0.1667, 0.3333, 0.1117], ["Ga", 0.3333, 0.6667, 0.1117], ["Ga", 0.3333, 0.1667, 0.1117], ["Ga", 0.5, 0.5, 0.1117], ["Ga", 0.6667, 0.8333, 0.1117], ["Ga", 0.5, 0.0, 0.1117], ["Ga", 0.6667, 0.3333, 0.1117], ["Ga", 0.8333, 0.6667, 0.1117], ["Ga", 0.8333, 0.1667, 0.1117], ["N", 0.1667, 0.6667, 0.1254], ["N", 0.3333, 1.0, 0.1254], ["N", 0.1667, 0.1667, 0.1254], ["N", 0.3333, 0.5, 0.1254], ["N", 0.5, 0.8333, 0.1254], ["N", 0.5, 0.3333, 0.1254], ["N", 0.6667, 0.6667, 0.1254], ["N", 0.8333, 1.0, 0.1254], ["N", 0.6667, 0.1667, 0.1254], ["N", 0.8333, 0.5, 0.1254], ["N", 0.0, 0.8333, 0.1254], ["N", 1.0, 0.3333, 0.1254], ["Ga", 0.1667, 0.6667, 0.1675], ["Ga", 0.3333, 1.0, 0.1675], ["Ga", 0.1667, 0.1667, 0.1675], ["Ga", 0.3333, 0.5, 0.1675], ["Ga", 0.5, 0.8333, 0.1675], ["Ga", 0.5, 0.3333, 0.1675], ["Ga", 0.6667, 0.6667, 0.1675], ["Ga", 0.8333, 1.0, 0.1675], ["Ga", 0.6667, 0.1667, 0.1675], ["Ga", 0.8333, 0.5, 0.1675], ["Ga", 0.0, 0.8333, 0.1675], ["Ga", 1.0, 0.3333, 0.1675], ["N", 0.0, 0.5, 0.1813], ["N", 0.1667, 0.8333, 0.1813], ["N", 0.0, 0.0, 0.1813], ["N", 0.1667, 0.3333, 0.1813], ["N", 0.3333, 0.6667, 0.1813], ["N", 0.3333, 0.1667, 0.1813], ["N", 0.5, 0.5, 0.1813], ["N", 0.6667, 0.8333, 0.1813], ["N", 0.5, 0.0, 0.1813], ["N", 0.6667, 0.3333, 0.1813], ["N", 0.8333, 0.6667, 0.1813], ["N", 0.8333, 0.1667, 0.1813], ["Ga", 0.0, 0.5, 0.2233], ["Ga", 0.1667, 0.8333, 0.2233], ["Ga", 0.0, 0.0, 0.2233], ["Ga", 0.1667, 0.3333, 0.2233], ["Ga", 0.3333, 0.6667, 0.2233], ["Ga", 0.3333, 0.1667, 0.2233], ["Ga", 0.5, 0.5, 0.2233], ["Ga", 0.6667, 0.8333, 0.2233], ["Ga", 0.5, 0.0, 0.2233], ["Ga", 0.6667, 0.3333, 0.2233], ["Ga", 0.8333, 0.6667, 0.2233], ["Ga", 0.8333, 0.1667, 0.2233], ["N", 0.1667, 0.6667, 0.2371], ["N", 0.3333, 1.0, 0.2371], ["N", 0.1667, 0.1667, 0.2371], ["N", 0.3333, 0.5, 0.2371], ["N", 0.5, 0.8333, 0.2371], ["N", 0.5, 0.3333, 0.2371], ["N", 0.6667, 0.6667, 0.2371], ["N", 0.8333, 1.0, 0.2371], ["N", 0.6667, 0.1667, 0.2371], ["N", 0.8333, 0.5, 0.2371], ["N", 0.0, 0.8333, 0.2371], ["N", 1.0, 0.3333, 0.2371], ["H", 0.3333, 1.0, 0.259], ["H", 0.1667, 0.1667, 0.259], ["H", 0.3333, 0.5, 0.259], ["H", 0.5, 0.8333, 0.259], ["H", 0.6667, 0.6667, 0.259], ["H", 0.6667, 0.1667, 0.259], ["H", 0.8333, 0.5, 0.259], ["H", 0.0, 0.8333, 0.259], ["H", 1.0, 0.3333, 0.259], ["O", 0.7865, 0.1355, 0.6437], ["O", 0.4631, 0.1785, 0.8493], ["O", 0.1933, 0.099, 0.8544], ["Hf", 0.1968, 0.5342, 0.6691], ["N", 0.6939, 0.914, 0.9052], ["N", 0.0367, 0.6068, 0.8535], ["Ti", 0.5057, 0.3371, 0.6577], ["Hf", 0.4864, 0.145, 0.9344], ["N", 0.8248, 0.8467, 0.697], ["Hf", 0.8219, 0.9895, 0.6671], ["Ti", 0.0323, 0.6879, 0.664], ["N", 0.8392, 0.6777, 0.9562], ["Hf", 0.8323, 0.3126, 0.9323], ["Hf", 0.5405, 0.7894, 0.8769], ["N", 0.3409, 0.6611, 0.9595], ["O", 0.7691, 0.2425, 0.845], ["O", 0.6463, 0.17, 0.9084], ["Hf", 0.8245, 0.8603, 0.9299], ["Ti", 0.7166, 0.7864, 0.7294], ["Ti", 0.1915, 0.0876, 0.8143], ["N", 0.4594, 0.0406, 0.6943], ["O", 0.5684, 0.962, 0.8556], ["O", 0.3944, 0.7259, 0.6919], ["Hf", 0.5824, 0.5322, 0.8594], ["O", 0.7628, 0.5298, 0.8535], ["Hf", 0.4337, 0.9965, 0.8323], ["O", 0.7441, 0.6771, 0.9041], ["N", 0.609, 0.8729, 0.7386], ["O", 0.499, 0.3388, 0.6948], ["O", 0.1372, 0.8051, 0.9628], ["O", 0.5162, 0.5026, 0.6432], ["Ti", 0.9088, 0.6232, 0.8795], ["O", 0.0905, 0.6027, 0.6911], ["Hf", 0.0328, 0.2559, 0.8203], ["O", 0.8758, 0.653, 0.6446], ["O", 0.5415, 0.4988, 0.8147], ["O", 0.3755, 0.3751, 0.8551], ["O", 0.7612, 0.6708, 0.7538], ["O", 0.2808, 0.415, 0.6879], ["O", 0.1814, 0.8334, 0.642], ["O", 0.8927, 0.2535, 0.7934], ["O", 0.3127, 0.091, 0.9066], ["O", 0.3674, 0.8678, 0.7493], ["O", 0.6487, 0.3237, 0.9554], ["O", 0.5392, 0.3745, 0.8966], ["Ti", 0.1861, 0.5029, 0.9462], ["Ti", 0.4805, 0.8871, 0.714], ["Hf", 0.1185, 0.9358, 0.8823], ["N", 0.8291, 0.6947, 0.806], ["O", 0.0941, 0.3602, 0.8551], ["O", 0.3282, 0.1647, 0.9602], ["Ti", 0.196, 0.6316, 0.8215], ["O", 0.0791, 0.6771, 0.7966], ["Hf", 0.1633, 0.2141, 0.6685], ["O", 0.0888, 0.8602, 0.7533], ["N", 0.0147, 0.5, 0.9573], ["O", 0.459, 0.6565, 0.7825], ["O", 0.2353, 0.2847, 0.9047], ["O", 0.8426, 0.4976, 0.9133], ["O", 0.1863, 0.5326, 0.9077], ["O", 0.8244, 0.1899, 0.9622], ["Hf", 0.5425, 0.8574, 0.7807], ["Hf", 0.6644, 0.512, 0.9317], ["O", 0.2986, 0.0141, 0.7983], ["O", 0.9974, 0.1204, 0.6945], ["Ti", 0.8996, 0.5843, 0.819], ["O", 0.6523, 0.7356, 0.85], ["N", 0.3443, 0.8061, 0.8063], ["O", 0.0185, 0.9947, 0.9103], ["O", 0.5606, 0.6218, 0.7077], ["Hf", 0.2853, 0.9988, 0.6721], ["O", 0.4676, 0.997, 0.6402], ["Ti", 0.9289, 0.8185, 0.7726], ["O", 0.6533, 0.9878, 0.6873], ["Ti", 0.001, 0.6682, 0.943], ["N", 0.2015, 0.246, 0.8033], ["N", 0.487, 0.9976, 0.9587], ["O", 0.5088, 0.4307, 0.7603], ["Ti", 0.7401, 0.2465, 0.8074], ["N", 0.7615, 0.4311, 0.7974], ["O", 0.6764, 0.8373, 0.9609], ["Hf", 0.4224, 0.4325, 0.7217], ["O", 0.0078, 0.0464, 0.6425], ["O", 0.5833, 0.0705, 0.7995], ["O", 0.4682, 0.5861, 0.8886], ["O", 0.9886, 0.0121, 0.9612], ["O", 0.091, 0.8487, 0.6896], ["Ti", 0.242, 0.8451, 0.7774], ["O", 0.4033, 0.8088, 0.9049], ["Hf", 0.3507, 0.4514, 0.7863], ["Ti", 0.6013, 0.0979, 0.666], ["O", 0.2215, 0.1092, 0.6986], ["O", 0.8904, 0.0726, 0.8464], ["O", 0.8991, 0.9345, 0.7492], ["O", 0.7175, 0.8907, 0.7995], ["O", 0.1432, 0.351, 0.642], ["O", 0.3567, 0.643, 0.641], ["Hf", 0.2124, 0.7111, 0.8842], ["O", 0.2684, 0.8903, 0.8616], ["O", 0.5289, 0.5031, 0.9591], ["O", 0.3111, 0.6456, 0.8553], ["O", 0.1687, 0.3274, 0.9601], ["N", 0.6767, 0.8191, 0.6434], ["Hf", 0.0239, 0.9595, 0.7141], ["O", 0.9456, 0.8125, 0.8609], ["O", 0.2734, 0.41, 0.7476], ["N", 0.3262, 0.1807, 0.646], ["O", 0.9141, 0.2486, 0.9032], ["O", 0.0572, 0.5452, 0.6406], ["N", 0.0705, 0.7499, 0.9054], ["Hf", 0.5253, 0.6731, 0.6663], ["Ti", 0.6678, 0.5282, 0.7854], ["Hf", 0.2592, 0.4383, 0.8791], ["O", 0.1843, 0.4794, 0.8044], ["Hf", 0.1647, 0.1556, 0.9382], ["O", 0.0105, 0.9597, 0.8044], ["Ti", 0.3817, 0.2328, 0.8757], ["Hf", 0.8306, 0.8767, 0.8303], ["O", 0.6367, 0.2908, 0.6449], ["Hf", 0.7663, 0.1166, 0.8776], ["Hf", 0.5102, 0.8437, 0.9417]]}, "definitions": "The barrier for holes is the channel's valence edge less the insulator's, and that for electrons is the insulator's conduction edge less the channel's. By our own rule, the glass's valence edge passes over one filled level for every 20 anions, which in oxides usually puts it 0.2 to 0.7 eV under the highest, and with nitrogen can put it further. Its conduction edge passes over up to as many empty levels that are spread over fewer than ten atoms.", "run_times": ["r²SCAN and HSE06 on the channel's crystal (4 atoms): 11 s on 16 vCPUs (Intel Xeon).", "melt, quench and vibrations of the glass with PET-MAD, 6 runs (104 atoms): 2,170 to 2,314 s each on 4 vCPUs (AMD EPYC).", "r²SCAN relaxation of the glass in the DFT code, 6 runs (104 atoms): 270 to 651 s each on 16 vCPUs (AMD EPYC, Intel Xeon).", "levels of the glass in the DFT code, once with HSE06 and twice with dielectric-dependent PBE0, 6 runs (104 atoms): 491 to 787 s each on 16 vCPUs (AMD EPYC).", "melt and quench of the insulator on the channel with PET-MAD, 10 runs (289 atoms): 822 to 1,958 s each on 16 vCPUs (AMD EPYC, Intel Xeon).", "r²SCAN relaxation of the stack in the DFT code, 10 runs (379 atoms): 500 to 854 s each on 16 vCPUs (AMD EPYC, Intel Xeon)."]}